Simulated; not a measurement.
{"formula": "Bi3In3Se8", "space_group": "R-3m", "property": "lattice thermal conductivity", "of": {"temperature_K": 300}, "method": {"name": "the phonons' Boltzmann equation with three-phonon, four-phonon and isotope scattering but none by electrons, and wave-like tunnelling between branches, on forces from r²SCAN+rVV10", "program": "The DFT code, phono3py 4.13 and FourPhonon 1.3, with our own scripts for the force constants", "known_error": "In our tests near 300 K, some in PBEsol, crystals that were too anharmonic for this method or had imaginary modes came out at 0.3 to 4 times the measured value."}, "notes": ["The crystal is taken as perfectly ordered, and any mixing of its elements on one kind of site, as in a solid solution, would usually lower the conductivity, and greatly if their masses differ widely.", "An element's sites are numbered in the order in which the structure lists them.", "The supercells' electrons are smeared by 0.2 eV, which weakens any anomaly that comes from the Fermi surface.", "Wavevectors q are in the reciprocal axes of the conventional cell.", "The vibrations are calculated without spin–orbit coupling, which can shift them with such heavy atoms."], "caution": "Some of these results are doubtful; see the notes after them.", "values": {"conductivity_W_per_m_K": null}, "structure": {"cell": {"a": 8.531, "c": 19.951}, "sites": [["Bi", "9d", 0.5, 0, 0.5], ["In", "3a", 0, 0, 0], ["In", "6c", 0, 0, 0.3852], ["Se", "6c", 0, 0, 0.2491], ["Se", "18h", 0.1572, 0.8428, 0.0809]], "relaxed_in": "r²SCAN+rVV10", "starting_structure": "a calculated one from the Alexandria database"}, "ground_state": {"method": "r²SCAN+rVV10", "program": "dft", "energy_above_hull_meV_per_atom": 89, "magnetic_order": "none"}, "notes_on_the_results": {"notes": ["The conductivity isn't settled, since at 300 K the calculated widths of its phonons are on average 8.7% of their frequencies, and we trust this perturbation theory only up to 8%. The fitted force constants give no imaginary phonon.", "The solution itself came to 0.62 W/(m K), as a mean over directions. That and the figures below may be far off, and count as no values. In our tests, crystals that were too anharmonic mostly came out at 0.4 to 0.9 times their measured conductivities, but CuI at 4 times. The force constants were fitted to the forces in 86 randomly displaced supercells, without the long-range forces of Born charges, which need a gap.", "By direction, the solution came to 0.63 W/(m K) in the plane of a and b, and 0.60 along c.", "In r²SCAN+rVV10 the crystal has no gap, or one of under 0.1 eV. Heat that electrons carry, which is most of a good metal's, is left out, and so is their scattering of phonons. In our test, InAs, InSb and black phosphorus, whose calculated gaps are under 0.1 eV, came within 13% of their measured conductivities. Cu, TiC and θ-TaN came within 15% of the lattice's part in published calculations that have that scattering, but W was 4 times as high. Al was about 2 to 3.5 times as high as published even without it. TiN, HfN, TaC and NbC, which were checked for their high values, were 4 to 9 times as high as published lattice parts.", "The heat capacity is 1.35 MJ/(m³ K). In displacements as large as classical thermal motion's, the cubic forces are 25% of the harmonic ones. The strongest bonds set that figure, which says little of a loosely held atom. Over all the modes, most of which carry little heat, the phonons' widths are on average 8.7% of their frequencies. Four-phonon collisions make 11% of the scattering of those that carry the heat.", "Half of the heat is carried by phonons below 20 cm⁻¹, and nine tenths below 97, in a spectrum that reaches 188. Half is carried by free paths of over 15 nm, in modes that hold 0.55% of the heat capacity. Half is carried by phonons that are faster than 1.2 km/s, and half by those that live longer than 11 ps. These medians follow whichever modes still carry the heat, so more scattering can raise them.", "By frequency, in steps of 20 cm⁻¹ from zero, the shares of the heat are 52, 22, 9, 4, 4 and 5%, with 4% above 120. By branch, counted from the lowest at each wavevector, the first 6 carry 18, 28, 21, 1, 3 and 2%, and the other 36 together 27%.", "These are the 8 modes with the largest shares of the heat on this mesh of 729 wavevectors, each with its number of equivalent wavevectors, its frequency, speed and lifetime, and their joint share: branch 3 at q = (1/9, 0, 0), ×6, 17 cm⁻¹, 3.2 km/s, 21 ps, 7.8%; branch 1 at q = (1/9, 0, 0), ×6, 5 cm⁻¹, 1.2 km/s, 110 ps, 5.4%; branch 2 at q = (1/9, 0, 0), ×6, 6 cm⁻¹, 1.3 km/s, 87 ps, 5.1%; branch 2 at q = (0, 1/9, 1/3), ×6, 10 cm⁻¹, 1.3 km/s, 53 ps, 3.2%; branch 3 at q = (1/9, 0, 1/3), ×6, 23 cm⁻¹, 2.8 km/s, 12 ps, 3.1%; branch 3 at q = (0, 1/9, 1/3), ×6, 22 cm⁻¹, 2.8 km/s, 12 ps, 3.1%; branch 3 at q = (0, 0, 1/3), ×2, 16 cm⁻¹, 2.8 km/s, 18 ps, 2.2%; branch 2 at q = (1/9, 1/9, 0), ×6, 12 cm⁻¹, 1.3 km/s, 38 ps, 1.9%. The modes nearest Γ also stand for the longer waves that the mesh misses, so their shares, and those of the lowest frequencies, depend on the mesh.", "It would be 8% higher without four-phonon scattering, the same with one isotope of each element, and the same by relaxation times, which treat every collision as resisting the flow. Tunnelling between modes gives 38% of it, or 0.24 W/(m K), which is left out of the shares of the heat above. Our own correction for the longest sound waves, which phono3py's mesh samples poorly, gives 9% of the conductivity. In grains of 100 nm, whose walls scatter every phonon, it is 0.53 W/(m K), or 85% as much. That includes 0.24 W/(m K) of tunnelling, which was calculated again with the walls' scattering added to the modes' widths. Of the heat in those grains, tunnelling aside, half is carried below 23 cm⁻¹ and nine tenths below 104, and the lowest three branches carry 59%. With tunnelling, the conductivity within such a grain is 0.54 W/(m K) along a, 0.54 along b and 0.52 along c. Tunnelling isn't calculated again for the mean values without four-phonon scattering and with one isotope of each element, but is held at 0.24 W/(m K).", "By the fitted force constants, the lowest optical mode at Γ is 28 cm⁻¹, with 57% of its kinetic energy on Bi, 24% on Se (18% on Se2) and 19% on In (19% on In1); and the lowest mode of the waves that double the cell, at q = (1/2, 0, 1/2), is 16 cm⁻¹, with 35% of its kinetic energy on Se (28% on Se2), 33% on In (18% on In2 and 16% on In1) and 32% on Bi. Under 40 cm⁻¹ the fit can be off by tens of cm⁻¹, and can hide a weak instability. A mode can be low because its atoms are heavy, so these shares needn't show which atom is held most loosely.", "At 300 K its phonons are strongly damped. Heat then also shifts their frequencies, which is left out, and can change the value by a third or more.", "A separate calculation of its harmonic spectrum, by frozen waves, found no imaginary mode at its own wavevectors.", "The remaining notes are on the crystal's structure and ground state.", "Spin–orbit coupling takes the ground state's density of states at the Fermi level from 0.21 to 0.29 per eV per atom."]}, "run_times": {"this_property": ["Drawing of randomly displaced supercells: 1 s on 4 vCPUs (Intel Xeon).", "r²SCAN+rVV10 single point, 90 runs: from 19 s (56 atoms, 2×2×2 k-mesh) to 2.9 min (70 atoms, 24 k-points) on 16 vCPUs, summing to 90 min.", "phono3py and FourPhonon, phonon Boltzmann transport with three-phonon scattering and randomly sampled four-phonon processes, after a fit of force constants to given forces (14 atoms, 729 three-phonon q-points): 5.2 min on 16 vCPUs (Intel Xeon).", "Together these used 25 vCPU-hours."]}}